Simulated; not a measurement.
{"formula": "Sb2Te2Se", "space_group": "R-3m", "property": "point defect", "of": {"defect": "interstitial H"}, "method": {"name": "HSE06 supercell at one k-point, with the atoms held where r²SCAN+rVV10 left them after a search in PBEsol, and corrected for its size", "program": "VASP 6.6.1, with our DFT code for the band gap and the permittivities, and pydefect 0.10.1 for the correction", "known_error": "Hydrogen's levels were 0.09 eV from measured ones on average in eight semiconductors."}, "notes": ["Charges from +1 to −1 were calculated, in a supercell of 50 atoms whose images lie 11.1 Å apart. There, at one mean-value k-point, away from Γ, VASP relaxed twelve defect structures with PBEsol, and then, with r²SCAN+rVV10, the best at each charge that the defect held. A relaxation stops, often at its first step in the second functional, once it is predicted to gain under 4 meV more in the first or 8 meV in the second, and that gain is counted. One that runs out of steps may have up to 50 meV left. The size correction (after Kumagai and Oba) uses a static permittivity of 20 to 151 by axis, from our DFT code's perturbation theory with r²SCAN. That functional gives this crystal a direct gap of only 0.21 eV, so the permittivity is a rough one, from a coarse k-mesh that avoids the points of high symmetry.", "Only its likeliest places were calculated, so a lower one may have been missed. Only the nearest neighbours are listed, so longer bonds may be left out.", "A shallow level's depth isn't the hybrid's own, since the model takes its mass and permittivity from the study in r²SCAN.", "The remaining notes are on the crystal's structure and ground state.", "The ground state's two gaps alone don't show whether spin–orbit coupling has inverted the bands.", "Without spin–orbit coupling, a narrow gap in r²SCAN+rVV10 of a compound of Sb, Te, Hg or Tl can be too wide as well as too narrow.", "With spin–orbit coupling a gap in r²SCAN+rVV10 is usually too narrow, unless the bands are inverted, so it needn't be nearer the real one than the gap without."], "caution": "The crystal's structure or ground state is in some doubt; see the notes after the results.", "values": {"host_band_gap_eV": 0.35, "stable_charges": [1, 0], "transition_levels": [{"charges": "+1/0", "above_valence_band_eV": 0.35, "below_conduction_band_eV": 0.0, "kind": "shallow donor"}]}, "structure": {"cell": {"a": 4.199, "c": 30.499}, "sites": [["Sb", "6c", 0, 0, 0.3919], ["Te", "6c", 0, 0, 0.218], ["Se", "3a", 0, 0, 0]], "relaxed_in": "r²SCAN+rVV10", "starting_structure": "a measured one from the Crystallography Open Database"}, "ground_state": {"method": "r²SCAN+rVV10", "program": "our DFT code", "energy_above_hull_meV_per_atom": 0, "magnetic_order": "none"}, "notes_on_the_results": {"notes": ["VASP then ran HSE06 on three of the defect's structures and on the perfect cell, with the atoms held. Those are the states that were stable in r²SCAN or might become so, and the hybrid hasn't tested any other charge. The valence-band top is the perfect cell's highest level, moved by r²SCAN's step from its k-point to the true top, and the gap of 0.3 eV is HSE06's by our DFT code. These values leave out spin–orbit coupling, which narrows the ground state's gap by 0.11 eV.", "As the Fermi level rises through the gap, the defect's charge goes from +1 to 0. (+1/0) is shallow: no deeper state of its electron was found, and a hydrogen-like model with a calculated band mass of 0.14 free-electron masses binds it by under 0.01 eV. No negative state was found to be stable in the gap (though the crossing (+1/−1) lies only 0.10 eV inside the conduction band).", "Counting from the valence-band top, the study from r²SCAN+rVV10's energies, in the same gap, has (+1/0) shallow, under 0.01 eV from the conduction-band bottom by a hydrogen-like model.", "At a charge of +1, it has 1 Se at 1.56 Å.", "The remaining notes are on the crystal's structure and ground state.", "Learned potentials relaxed some other structures of this formula and put them higher, and DFT didn't calculate them, so one may still be lower."]}, "run_times": {"this_property": ["Our DFT code, r²SCAN single point, 2 runs (5 atoms): 6 s (100 k-points) and 8 s (338 k-points) on 4 vCPUs (AMD EPYC).", "Our DFT code, r²SCAN single point with band energies, 4 runs (5 atoms): from 3 s (121 k-points, bands at 4 k-points) to 10 s (169 k-points, bands at 88 k-points) on 4 vCPUs (AMD EPYC), summing to 22 s.", "Our DFT code, HSE06 single point with band energies, 4 runs (5 atoms, 100 k-points): from 37 s (bands at 3 k-points) to 56 s (bands at 4 k-points) on 16 vCPUs (AMD EPYC), summing to 3.1 min.", "Our DFT code, r²SCAN DFPT permittivity and Born charges with their ground state (5 atoms, 64 k-points): 3.5 min on 4 vCPUs (AMD EPYC).", "Our DFT code, r²SCAN DFPT Γ-point phonons with their ground state (5 atoms, 64 k-points): 4.2 min on 4 vCPUs (AMD EPYC).", "pydefect, finite-size charge corrections, 14 runs: 2 to 3 s each on 4 vCPUs (AMD EPYC), summing to 34 s.", "Its runs, timed or not, include those on the perfect crystal, and the semilocal search for the defect's structures."]}}